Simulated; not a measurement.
{"formula": "NaIn2UCl6", "space_group": "R3", "property": "effective masses", "method": {"name": "r²SCAN+U without spin–orbit coupling or phonons, as the bare bands' conductivity masses, averaged over each edge's carriers at 300 K", "program": "The DFT code and BoltzTraP2 26.3.1"}, "notes": ["A carrier's mass is the harmonic mean over directions.", "The distance to the next band is the least at one k-point, among the states within 0.1 eV of the edge.", "A density-of-states mass is that of one band with both spins which would hold as many carriers.", "The moments are held in their order, which a real crystal may have lost at 300 K. Another order, even of nearly the same energy, can halve or double a heavy mass.", "Values are capped at 50 mₑ. A heavier mass is only rough, and the interpolation's noise can make it far too light.", "These masses can depend strongly on the U, and with the same U two codes differed by a quarter in one of our tests. Real carriers in such a crystal may hop as small polarons, which are left out.", "In reality an actinide's 5f bands are much changed by spin–orbit coupling and by correlation, which are left out, so the figures for any edge that is made of them are only a rough guide.", "Coordinates of k are in the reciprocal axes of the conventional cell.", "The remaining notes are on the crystal's structure and ground state.", "The ground state's moments on uranium are the spins alone, without the orbital moments that spin–orbit coupling brings. The real moments on uranium, and their order, may be quite different, or they may vanish.", "In our tests on UO₂, CeO₂ and CeF₃, the gap in r²SCAN+U was about 1 to 3 eV too narrow (against the measured gaps in Chen and Kaltsoyannis, J. Phys. Chem. C 126, 11426, 2022; Lukens et al., Chemical Science, 2023; and Itoh et al., Journal of Luminescence, 2009).", "With spin–orbit coupling a gap in r²SCAN+U is usually too narrow, so it needn't be nearer the real one than the gap without.", "r²SCAN+U can choose the wrong magnetic order, or give one to a crystal that really has none."], "caution": "Some of these results are doubtful; see the notes after them.", "structure": {"cell": {"a": 7.649, "c": 18.598}, "sites": [["Na", "3a", 0, 0, 0], ["In", "3a", 0, 0, 0.2188], ["In", "3a", 0, 0, 0.7228], ["U", "3a", 0, 0, 0.5036], ["Cl", "9b", 0.017, 0.5866, 0.7637], ["Cl", "9b", 0.0258, 0.4284, 0.2656]], "relaxed_in": "r²SCAN+U (U = 1 eV on uranium)", "starting_structure": "a calculated one from the Alexandria database"}, "values": {"electron_mass_mₑ": 1.0, "electron_masses_by_direction_mₑ": {"in the ab plane": 1.2, "along c": 0.8}, "electron_density_of_states_mass_mₑ": 1.7, "effective_density_of_conduction_states_at_300_K_per_cm3": 5.5e+19, "conduction_bottom_at": "zone-boundary point k = (0, 0.5, 1)", "distance_to_the_next_conduction_band_of_its_spin_eV": 0.19, "distance_to_the_conduction_bottom_of_the_other_spin_eV": 0.04, "hole_mass_mₑ": "over 50", "hole_masses_by_direction_mₑ": {"in the ab plane": "over 50", "along c": "over 50"}, "hole_density_of_states_mass_mₑ": 22, "effective_density_of_valence_states_at_300_K_per_cm3": 2.5e+21, "valence_top_at": "zone-boundary point k = (0, 0, 1.5)", "distance_to_the_next_valence_band_of_its_spin_eV": 0.01, "distance_to_the_valence_top_of_the_other_spin_eV": 1.99}, "ground_state": {"method": "r²SCAN+U", "program": "dft", "energy_above_hull_meV_per_atom": 39, "magnetic_order": "ferromagnetic", "kind_of_order_is_decided_in_this_method": false}, "notes_on_the_results": {"notes": ["Holes, whose edge lies at the zone-boundary point k = (0, 0, 1.5): 150 mₑ in the ab plane and 430 along c, with a harmonic mean of 200. Their density-of-states mass, that of one band with both spins which would hold as many carriers as all their valleys do, is 21.7 mₑ. At the edge's own wavevector, the next band of its spin lies 0.05 eV lower. Among the states within 0.1 eV of the edge, that vertical distance falls to about 0.01 eV. The other spin's edge lies about 1.99 eV lower.", "The remaining notes are on the crystal's structure and ground state.", "The magnetic order is undecided, since the lowest states are too close to rank with confidence. The spins lie 7.6 Å or more apart and hardly couple, so they would be paramagnetic at all but the lowest temperatures."], "on_the_method": {"known_error": "We have no test on magnets or on bands as narrow as its holes', whose masses depend strongly on the functional and the U, and whose real carriers often hop as small polarons."}}, "run_times": {"this_property": ["r²SCAN+U single point with band energies, 5 runs (10 atoms, 128 k-points, spin-polarised): from 56 s (bands at 40 k-points) to 1.9 min (bands at 320 k-points) on 16 vCPUs, summing to 6.9 min.", "BoltzTraP2, band interpolation and Boltzmann transport (10 atoms, 8 bands, 544 irreducible k-points): 6 s on 4 vCPUs (Intel Xeon).", "Together these used 1.8 vCPU-hours."]}}